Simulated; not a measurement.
{"formula": "Tl2UI4Br2", "space_group": "C2/m", "property": "magnetic ordering temperature, exchange couplings and magnons", "method": {"name": "r²SCAN+U (U = 1 eV on uranium) fit to collinear orders' energies, with a classical Monte Carlo", "program": "The DFT code and UppASD 6.0.2", "known_error": "Our tests had too few crystals with such spins to give its error."}, "notes": ["These values belong to the calculated collinear order, which may well not be the real one, and another order would have others.", "The couplings are from the energies of collinear orders, with the relaxed crystal held. 14 runs were made, in cells of up to 36 atoms. The k-meshes have 8 to 18 points.", "The Curie–Weiss temperature is much rougher than an ordering temperature, and can have the wrong sign where couplings compete.", "With the same couplings, quantum spins S would have mean-field and Curie–Weiss temperatures (S + 1)/S times as large as these classical ones.", "With a U the couplings and magnons may still be too strong. Classical spins order too low, which can hide that in the temperature.", "The remaining notes are on the crystal's structure and ground state.", "The ground state's moments on uranium are the spins alone, without the orbital moments that spin–orbit coupling brings. The real moments on uranium, and their order, may be quite different, or they may vanish.", "In our tests on UO₂, CeO₂ and CeF₃, the gap in r²SCAN+U was about 1 to 3 eV too narrow (against the measured gaps in Chen and Kaltsoyannis, J. Phys. Chem. C 126, 11426, 2022; Lukens et al., Chemical Science, 2023; and Itoh et al., Journal of Luminescence, 2009).", "With spin–orbit coupling a gap in r²SCAN+U is usually too narrow, so it needn't be nearer the real one than the gap without.", "r²SCAN+U can choose the wrong magnetic order, or give one to a crystal that really has none."], "caution": "Some of these results are doubtful; see the notes after them.", "structure": {"cell": {"a": 13.484, "b": 8.315, "c": 8.302, "beta": 125.2}, "sites": [["Tl", "4i", 0.2346, 0, 0.7128], ["U", "2a", 0, 0, 0], ["I", "8j", 0.0527, 0.2535, 0.3044], ["Br", "4i", 0.2406, 0, 0.1403]], "relaxed_in": "r²SCAN+U (U = 1 eV on uranium)", "starting_structure": "a calculated one from the Alexandria database"}, "values": {"curie_temperature_K": null}, "ground_state": {"method": "r²SCAN+U", "program": "dft", "energy_above_hull_meV_per_atom": 20, "magnetic_order": "ferromagnetic", "kind_of_order_is_decided_in_this_method": false}, "notes_on_the_results": {"notes": ["Because of the f moments of U, none of the figures below is given as a value.", "They are fitted to E = −Σ J e·e over pairs of unit vectors, so a positive J favours parallel spins. There are 4 couplings, out to 8.3 Å, which take in those of longer bonds. The fit misses the energies by 0.00 meV per spin, where those energies span 0.25 meV per spin. The spins are U 2.0 μB, by the orders' net moments. Spin–orbit coupling is left out, and the functional describes the f moments of U badly, so what follows may be far from the truth. One of the orders lies 0.20 meV per spin below the calculated order.", "The chief couplings in meV, each with the first atom's number of such neighbours: U–U +0.02 (4 at 7.92 Å), −0.01 (4 at 8.19 Å), −0.10 (2 at 8.31 Å), −0.01 (2 at 8.31 Å).", "All of one atom's couplings add up to: U −0.18 meV.", "Cooled in UppASD, the model ends in a spiral with a period of about 11 Å, 0.20 meV per spin below this order. In that state the U–U pairs at 7.92 Å that are parallel in this order have a mean cosine of +0.15, and the U–U pairs at 8.31 Å that are parallel in this order have a mean cosine of −0.98.", "In a classical Monte Carlo (UppASD) the cooled state orders at 0.29 K, against 0.82 K in mean field. That state isn't the collinear order that was calculated. The order's stiffness depends on distant couplings, which stand in for all longer ones, so the Monte Carlo's figure is rough. The Curie–Weiss temperature is −0.71 K for these classical spins.", "The remaining notes are on the crystal's structure and ground state.", "The magnetic order is undecided, since the lowest states are too close to rank with confidence. The spins lie 7.9 Å or more apart and hardly couple, so they would be paramagnetic at all but the lowest temperatures.", "The gap depends on the order: in r²SCAN+U and on the same k-points, another state, with opposed spins and no net moment, has a gap that is 0.12 eV wider."]}, "run_times": {"this_property": ["r²SCAN+U single point, 10 runs (spin-polarised): from 43 s (18 atoms, 18 k-points) to 3.1 min (36 atoms, 8 k-points) on 16 vCPUs (Intel Xeon), summing to 16 min.", "r²SCAN+U single point, 4 runs (18 atoms, 15 k-points, spin-polarised): 1.8 to 2.9 min each on 4 vCPUs (Intel Xeon), summing to 9.4 min.", "UppASD, classical Heisenberg Monte Carlo temperature scan with the model's ground state (1 spin and 6 couplings per cell, supercells of some thousands of spins): 28 s on 16 vCPUs (Intel Xeon).", "Together these used 5.1 vCPU-hours."]}}